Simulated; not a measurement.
{"material": "amorphous Hf₀.₇Ta₀.₃O₂.₁₅ on Si", "family": "amorphous insulators on silicon, germanium and other cubic channels", "design": {"channel": "Si", "host": "Hf", "guest": "Ta", "share": 0.3, "nitrogen": 0}, "what": "one cell of amorphous Hf₀.₇Ta₀.₃O₂.₁₅", "formula": "Hf23Ta10O71", "method": "Quenched from the melt with the learned potential PET-MAD, which also gave the vibrations, and relaxed with its cell in r²SCAN (our DFT code). The gap with vibrations is from one snapshot, so its difference from the gap at rest is noisy. A gap is at Γ. It passes over one filled level for every 20 anions, and up to as many empty ones that are spread over fewer than ten atoms. The optical permittivity is from r²SCAN in VASP.", "check_against_measurements": {"summary": "This method failed its check, against internal photoemission from one group on 12 channels and photoemission from seven groups on silicon. Between channels, a change in the insulator's conduction edge over the channel's valence edge was 0.68 eV off (root mean square), where 0.5 was allowed and predicting no change gives 0.70. A change of insulator was 0.69 eV off for electrons, against 0.64, and 0.87 for holes, against 0.92. Without silica, both were about twice as far off as predicting no change. Against internal photoemission, the conduction edges of insulators other than silica lay 0.5 eV too low on silicon, on average, and 0.5 eV too high on germanium. Barriers for holes were 0.7 eV too high on average, and Al₂O₃'s and HfO₂'s on silicon 0.9 to 2.3 eV too high. Nine of the alloy channels weren't compared, SiGe among them. The channel's gap, which the barrier for electrons subtracts, is unchecked, as are the density, the permittivity and the bonds.", "properties": {}}, "caveats": ["By our own rule, a cell is partly crystallised if its cations' strongest Bragg peak is over half a perfect crystal's. Glassy ones have 0.15 to 0.4 of it, and some lie between.", "The hybrid's gaps of these glasses can miss those of real films by about 2 eV either way. Silica's is 9.9 eV against a measured 8.9 (Afanas'ev and Stesmans, 2000)."], "quench_ps": 14.4, "partly_crystallised": false, "density_g_cm3": 8.052, "optical_permittivity_zz": 4.015, "gap_ev": {"r2scan": 4.362, "hse06": 5.469, "dielectric_dependent_pbe0": 6.229, "dielectric_dependent_pbe0_with_vibrations": 5.957}, "cations": {"Hf": {"anions_around": 6.217, "median_bond_angstrom": 2.109}, "Ta": {"anions_around": 5.6, "median_bond_angstrom": 1.969}}, "largest_force_left_ev_angstrom": 0.032, "structure_from_learned_potential": {"lattice_angstrom": [[11.323, 0.0, 0.0], [0.0, 11.323, 0.0], [0.0, 0.0, 11.323]], "sites_fractional": [["Hf", 0.2435, 0.3961, 0.0108], ["Hf", 0.0149, 0.1845, 0.6233], ["O", 0.605, 0.6917, 0.4043], ["O", 0.473, 0.633, 0.0137], ["O", 0.8414, 0.2993, 0.8849], ["O", 0.2246, 0.6431, 0.6085], ["O", 0.8428, 0.3976, 0.1069], ["Ta", 0.9287, 0.8956, 0.0993], ["O", 0.3379, 0.4646, 0.1639], ["O", 0.8789, 0.2825, 0.5714], ["Hf", 0.5236, 0.551, 0.1656], ["O", 0.5503, 0.3852, 0.0886], ["O", 0.3843, 0.6916, 0.4685], ["Ta", 0.9928, 0.9367, 0.7661], ["Hf", 0.2398, 0.8036, 0.5002], ["Hf", 0.8384, 0.1165, 0.9354], ["O", 0.9408, 0.1027, 0.777], ["O", 0.086, 0.8034, 0.074], ["O", 0.0109, 0.5384, 0.5177], ["O", 0.6949, 0.5182, 0.6131], ["O", 0.6958, 0.5772, 0.1884], ["Hf", 0.1752, 0.5461, 0.2276], ["Hf", 0.0946, 0.6863, 0.9398], ["O", 0.3138, 0.8905, 0.1006], ["Ta", 0.3234, 0.5328, 0.5212], ["O", 0.6908, 0.1429, 0.2911], ["O", 0.7368, 0.5391, 0.9561], ["Ta", 0.9715, 0.927, 0.4931], ["O", 0.8121, 0.5795, 0.4236], ["O", 0.3172, 0.2605, 0.3437], ["O", 0.5109, 0.9957, 0.027], ["O", 0.515, 0.4471, 0.3137], ["O", 0.9175, 0.2597, 0.3064], ["O", 0.0582, 0.7627, 0.5326], ["Hf", 0.0525, 0.6287, 0.6711], ["O", 0.1439, 0.7126, 0.3089], ["Hf", 0.6265, 0.5207, 0.439], ["Ta", 0.3139, 0.9082, 0.8068], ["O", 0.6537, 0.1259, 0.5406], ["O", 0.8982, 0.826, 0.3813], ["O", 0.2969, 0.8861, 0.6419], ["O", 0.2466, 0.7399, 0.8508], ["Ta", 0.8415, 0.5795, 0.1033], ["Hf", 0.778, 0.2005, 0.4257], ["O", 0.4977, 0.9761, 0.7304], ["O", 0.6926, 0.7453, 0.7652], ["O", 0.5641, 0.9002, 0.234], ["Hf", 0.1836, 0.8812, 0.2284], ["O", 0.7263, 0.3711, 0.436], ["O", 0.3248, 0.0485, 0.8956], ["O", 0.4846, 0.4718, 0.5454], ["O", 0.9421, 0.9474, 0.9379], ["O", 0.0741, 0.0061, 0.6279], ["Hf", 0.9831, 0.4095, 0.8461], ["O", 0.4424, 0.8141, 0.8817], ["Hf", 0.6209, 0.882, 0.845], ["Ta", 0.5092, 0.0707, 0.5915], ["O", 0.1281, 0.1942, 0.4834], ["O", 0.6431, 0.8097, 0.0022], ["O", 0.9595, 0.5714, 0.9775], ["Hf", 0.4882, 0.8166, 0.0785], ["O", 0.3517, 0.4398, 0.8744], ["O", 0.3292, 0.8676, 0.3513], ["Hf", 0.6882, 0.3583, 0.9755], ["O", 0.0826, 0.3449, 0.9741], ["O", 0.1375, 0.9465, 0.4171], ["O", 0.5002, 0.585, 0.7545], ["O", 0.2397, 0.4974, 0.3862], ["O", 0.958, 0.1656, 0.0718], ["Hf", 0.3794, 0.6218, 0.8717], ["Ta", 0.2443, 0.1231, 0.3946], ["Hf", 0.9622, 0.6624, 0.3869], ["O", 0.0189, 0.9588, 0.2179], ["O", 0.5287, 0.9231, 0.4878], ["O", 0.2016, 0.5795, 0.0437], ["O", 0.2367, 0.0623, 0.2301], ["O", 0.9771, 0.5701, 0.228], ["O", 0.0038, 0.755, 0.7916], ["O", 0.1473, 0.9335, 0.8273], ["O", 0.364, 0.0824, 0.4984], ["O", 0.8568, 0.7467, 0.1205], ["O", 0.4758, 0.1437, 0.1893], ["Hf", 0.635, 0.0588, 0.1531], ["Hf", 0.4276, 0.3103, 0.2172], ["Hf", 0.8532, 0.4555, 0.5539], ["Ta", 0.9704, 0.3001, 0.1608], ["O", 0.0593, 0.3174, 0.7231], ["O", 0.1147, 0.5444, 0.8123], ["O", 0.8906, 0.8864, 0.6361], ["O", 0.7947, 0.9945, 0.1009], ["O", 0.1193, 0.3811, 0.1898], ["O", 0.7288, 0.0143, 0.8467], ["Hf", 0.6833, 0.5761, 0.7798], ["Hf", 0.3531, 0.0687, 0.0716], ["O", 0.4524, 0.7056, 0.2223], ["O", 0.6903, 0.1859, 0.0246], ["Hf", 0.456, 0.3872, 0.7141], ["O", 0.6075, 0.3933, 0.8223], ["Ta", 0.4975, 0.8125, 0.3697], ["O", 0.9059, 0.077, 0.4766], ["O", 0.4695, 0.2212, 0.6681], ["O", 0.892, 0.5249, 0.7228], ["O", 0.2952, 0.4228, 0.6411], ["O", 0.3191, 0.2507, 0.0718]]}, "structure_after_r2scan": {"lattice_angstrom": [[11.507, -0.25, 0.14], [-0.25, 11.278, -0.078], [0.14, -0.078, 11.212]], "sites_fractional": [["Hf", 0.2407, 0.385, 0.0163], ["Hf", 0.0141, 0.187, 0.6194], ["O", 0.6009, 0.6906, 0.4031], ["O", 0.4731, 0.6287, 0.0119], ["O", 0.8414, 0.2992, 0.8776], ["O", 0.2184, 0.6417, 0.6026], ["O", 0.8317, 0.3982, 0.1019], ["Ta", 0.9319, 0.9034, 0.0993], ["O", 0.3451, 0.4625, 0.1606], ["O", 0.8819, 0.2834, 0.5707], ["Hf", 0.531, 0.5512, 0.1626], ["O", 0.5544, 0.3852, 0.0851], ["O", 0.3853, 0.6961, 0.4758], ["Ta", 0.0017, 0.9389, 0.7665], ["Hf", 0.2381, 0.803, 0.4991], ["Hf", 0.8433, 0.12, 0.9352], ["O", 0.9472, 0.1039, 0.776], ["O", 0.0872, 0.8063, 0.0742], ["O", 0.006, 0.5373, 0.509], ["O", 0.6954, 0.5244, 0.6212], ["O", 0.6975, 0.5832, 0.1917], ["Hf", 0.202, 0.5487, 0.2283], ["Hf", 0.0937, 0.6851, 0.9406], ["O", 0.3161, 0.8863, 0.101], ["Ta", 0.3257, 0.5339, 0.5258], ["O", 0.6945, 0.1347, 0.296], ["O", 0.7325, 0.5396, 0.9517], ["Ta", 0.9725, 0.926, 0.4924], ["O", 0.8083, 0.5789, 0.427], ["O", 0.3243, 0.2608, 0.3466], ["O", 0.5154, 0.9923, 0.023], ["O", 0.5187, 0.4475, 0.312], ["O", 0.9101, 0.2793, 0.3104], ["O", 0.0577, 0.7635, 0.5317], ["Hf", 0.0489, 0.6296, 0.6675], ["O", 0.1443, 0.7061, 0.3036], ["Hf", 0.6284, 0.5206, 0.4417], ["Ta", 0.3186, 0.9056, 0.8065], ["O", 0.65, 0.1274, 0.5496], ["O", 0.9046, 0.8211, 0.3771], ["O", 0.3008, 0.8872, 0.6395], ["O", 0.2449, 0.7433, 0.8511], ["Ta", 0.8378, 0.5817, 0.0983], ["Hf", 0.7767, 0.1983, 0.4319], ["O", 0.4945, 0.9765, 0.7365], ["O", 0.679, 0.7498, 0.7648], ["O", 0.5586, 0.8994, 0.234], ["Hf", 0.1821, 0.8808, 0.2272], ["O", 0.7179, 0.3656, 0.4471], ["O", 0.33, 0.0461, 0.8989], ["O", 0.4836, 0.4757, 0.5484], ["O", 0.9536, 0.9602, 0.9408], ["O", 0.0761, 0.0095, 0.6226], ["Hf", 0.9878, 0.4101, 0.8425], ["O", 0.439, 0.8092, 0.8842], ["Hf", 0.6163, 0.8864, 0.85], ["Ta", 0.5044, 0.0693, 0.595], ["O", 0.1301, 0.1926, 0.479], ["O", 0.6384, 0.8098, 0.0049], ["O", 0.961, 0.5646, 0.9734], ["Hf", 0.4835, 0.8125, 0.0805], ["O", 0.3447, 0.4298, 0.8771], ["O", 0.3292, 0.8618, 0.349], ["Hf", 0.6876, 0.3543, 0.9672], ["O", 0.0791, 0.3465, 0.9748], ["O", 0.1407, 0.9442, 0.4147], ["O", 0.4847, 0.5809, 0.76], ["O", 0.2502, 0.495, 0.3865], ["O", 0.9499, 0.1789, 0.0808], ["Hf", 0.3641, 0.6179, 0.8828], ["Ta", 0.2487, 0.121, 0.3968], ["Hf", 0.9609, 0.6568, 0.3814], ["O", 0.025, 0.9648, 0.2179], ["O", 0.525, 0.9234, 0.4901], ["O", 0.2153, 0.5807, 0.033], ["O", 0.2458, 0.0594, 0.2306], ["O", 0.9561, 0.5676, 0.222], ["O", 0.0083, 0.757, 0.7957], ["O", 0.1542, 0.9385, 0.8191], ["O", 0.3655, 0.0823, 0.4978], ["O", 0.8592, 0.75, 0.1037], ["O", 0.4851, 0.1464, 0.1859], ["Hf", 0.6389, 0.0561, 0.1526], ["Hf", 0.4323, 0.3089, 0.2152], ["Hf", 0.8483, 0.4549, 0.5557], ["Ta", 0.9624, 0.3192, 0.162], ["O", 0.0663, 0.3177, 0.7197], ["O", 0.1171, 0.5492, 0.8064], ["O", 0.896, 0.8832, 0.639], ["O", 0.7979, 0.9936, 0.1046], ["O", 0.1195, 0.3964, 0.1885], ["O", 0.7349, 0.0134, 0.8496], ["Hf", 0.6605, 0.5806, 0.7853], ["Hf", 0.3619, 0.0653, 0.0725], ["O", 0.447, 0.697, 0.2242], ["O", 0.6939, 0.1842, 0.0246], ["Hf", 0.446, 0.3851, 0.7176], ["O", 0.5982, 0.3907, 0.8207], ["Ta", 0.4951, 0.8083, 0.3727], ["O", 0.9024, 0.0721, 0.4758], ["O", 0.4594, 0.2182, 0.6708], ["O", 0.9033, 0.519, 0.7194], ["O", 0.2916, 0.4232, 0.6441], ["O", 0.3197, 0.2448, 0.0752]]}, "run_times": ["r²SCAN and HSE06 on the channel's crystal in our DFT code (8 atoms): 26 s on 16 vCPUs (Intel Xeon).", "melt, quench and vibrations of the glass with PET-MAD, 6 runs (104 atoms): 1,465 to 3,469 s each on 4 vCPUs (AMD EPYC, Intel Xeon).", "r²SCAN relaxation of the glass in our DFT code, 6 runs (104 atoms): 164 to 480 s each on 16 vCPUs (AMD EPYC).", "levels of the glass in our DFT code, once with HSE06 and twice with dielectric-dependent PBE0, 6 runs (104 atoms): 425 to 805 s each on 16 vCPUs (AMD EPYC, Intel Xeon).", "melt and quench of the insulator on the channel with PET-MAD, 10 runs (211 atoms): 622 to 1,787 s each on 16 vCPUs (AMD EPYC, Intel Xeon).", "r²SCAN relaxation of the stack in our DFT code, 10 runs (211 atoms): 132 to 311 s each on 16 vCPUs (AMD EPYC, Intel Xeon)."]}